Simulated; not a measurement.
{"formula": "Sc3As2S", "space_group": "Immm", "property": "phonon spectrum", "method": {"name": "harmonic phonons by finite displacements in r²SCAN", "program": "The DFT code for the forces and phonopy 4.13 for the interpolation, with our own scripts for the force constants and sums", "known_error": "In our tests on crystals that r²SCAN makes metals without moments, the entropy at 298 K was typically 2% from the measured one and at worst 13% too low (13 crystals), the highest optical frequency at Γ, without any longitudinal shift, typically 4% and at worst 14% (14), and the zone's boundary wasn't tested."}, "notes": ["The force constants are from frozen waves at 12 distinct wavevectors, on a superlattice that is at least 10 Å across.", "The electrons are smeared by 0.15 eV, which weakens any anomaly that comes from the Fermi surface.", "The sums over the modes are given whether or not the crystal survives to each temperature, and leave out anharmonicity, thermal expansion and the electrons' part.", "The k-points can move a metal's low modes far: in our tests a denser mesh raised one by half in one metal, and made a large imaginary one real in another.", "An instability that the Fermi surface causes between the calculated wavevectors could be missed, as could a weak one to a uniform strain.", "The Debye temperature is that of a Debye spectrum with the same mean frequency, and can lie far from the usual one, which rests on the sound waves.", "The dispersion's lines are in the reciprocal axes of the conventional cell, and run from Γ up to the wave that doubles the primitive cell. A point with * is interpolated, which is least sure for the lowest branches, and can make a real mode imaginary.", "Wavevectors q are in the reciprocal axes of the conventional cell."], "values": {"has_imaginary_modes": false, "highest_frequency_cm-1": 282, "optical_frequencies_at_gamma_cm-1": [122, 144, 154, 179, 183, 211, 215, 228, 243, 247, 261, 266, 269, 273, 277], "frequencies_at_zone_boundary_cm-1": {"q = (0, 0, 1)": [83, 93, 109, 113, 116, 145, 147, 150, 187, 219, 230, 246, 247, 256, 258, 262, 270, 277], "q = (0, 1/2, 1/2)": [97, 103, 117, 127, 157, 186, 186, 192, 202, 203, 206, 227, 252, 254, 255, 256, 275, 276], "q = (1/2, 0, 1/2)": [109, 110, 117, 136, 138, 146, 172, 180, 212, 222, 231, 244, 248, 255, 262, 264, 265, 268], "q = (1/2, 1/2, 0)": [133, 134, 154, 156, 169, 188, 189, 196, 206, 207, 223, 230, 254, 255, 256, 261, 266, 276]}, "dispersion_cm-1": {"(ζ, 0, 0)": {"ζ = 0": [0, 0, 0, 122, 144, 154, 179, 183, 211, 215, 228, 243, 247, 261, 266, 269, 273, 277], "ζ = 1/4*": [70, 93, 121, 121, 139, 143, 144, 199, 202, 218, 221, 245, 253, 255, 261, 267, 267, 269], "ζ = 1/2": [109, 110, 125, 129, 138, 156, 158, 177, 213, 224, 230, 245, 251, 255, 260, 265, 265, 267], "ζ = 3/4*": [90, 99, 102, 103, 142, 146, 161, 191, 197, 217, 223, 244, 247, 250, 263, 263, 269, 271], "ζ = 1": [83, 93, 109, 113, 116, 145, 147, 150, 187, 219, 230, 246, 247, 256, 258, 262, 270, 277]}, "(0, ζ, 0)": {"ζ = 0": [0, 0, 0, 122, 144, 154, 179, 183, 211, 215, 228, 243, 247, 261, 266, 269, 273, 277], "ζ = 1/4*": [48, 49, 101, 148, 154, 154, 176, 180, 206, 214, 230, 243, 248, 251, 259, 267, 269, 276], "ζ = 1/2": [86, 87, 134, 138, 169, 170, 174, 193, 202, 211, 219, 234, 237, 239, 261, 262, 265, 279], "ζ = 3/4*": [107, 108, 116, 117, 122, 153, 154, 170, 197, 219, 227, 243, 244, 250, 259, 259, 261, 282], "ζ = 1": [83, 93, 109, 113, 116, 145, 147, 150, 187, 219, 230, 246, 247, 256, 258, 262, 270, 277]}, "(0, 0, ζ)": {"ζ = 0": [0, 0, 0, 122, 144, 154, 179, 183, 211, 215, 228, 243, 247, 261, 266, 269, 273, 277], "ζ = 1/4*": [25, 33, 45, 120, 144, 147, 166, 182, 205, 224, 237, 240, 247, 261, 263, 267, 273, 278], "ζ = 1/2": [48, 63, 87, 114, 135, 144, 145, 172, 207, 226, 233, 247, 249, 258, 261, 262, 272, 278], "ζ = 3/4*": [69, 90, 103, 116, 124, 136, 145, 156, 204, 214, 232, 247, 251, 256, 257, 262, 271, 278], "ζ = 1": [83, 93, 109, 113, 116, 145, 147, 150, 187, 219, 230, 246, 247, 256, 258, 262, 270, 277]}}, "density_of_states": {"bin_width_cm-1": 20, "percent_of_modes": [0, 0, 1, 1, 3, 6, 9, 11, 7, 7, 10, 9, 20, 17, 0]}, "mean_frequency_cm-1": 199, "mean_frequency_by_element_cm-1": {"Sc": 197, "As": 180, "S": 239}, "debye_temperature_of_the_mean_frequency_K": 381, "widest_gap_cm-1": 0, "zero_point_energy_meV_per_atom": 36.9, "vibrational_free_energy_meV_per_atom": {"50 K": 37, "100 K": 35, "200 K": 20, "298 K": -4, "600 K": -122, "1000 K": -337}, "vibrational_entropy_J_per_K_mol_atoms": {"50 K": 1.5, "100 K": 7.4, "200 K": 19.6, "298 K": 28.4, "600 K": 45.1, "1000 K": 57.6}, "isochoric_heat_capacity_J_per_K_mol_atoms": {"50 K": 4.2, "100 K": 13.3, "200 K": 20.9, "298 K": 23.0, "600 K": 24.4, "1000 K": 24.8}, "isochoric_specific_heat_at_298_K_J_per_g_K": 0.436, "mean_on_site_force_constant_N_per_m": {"Sc": 112, "As": 158, "S": 111}, "rms_displacement_along_one_axis_at_298_K_Å": {"Sc": 0.08, "As": 0.07, "S": 0.076}, "rms_displacement_along_one_axis_at_0_K_Å": {"Sc": 0.046, "As": 0.038, "S": 0.049}, "rms_displacement_by_axis_at_298_K_Å": {"Sc": {"a": 0.081, "b": 0.081, "c": 0.08}, "As": {"a": 0.071, "b": 0.07, "c": 0.071}, "S": {"a": 0.076, "b": 0.076, "c": 0.075}}}, "structure": {"cell": {"a": 3.814, "b": 5.396, "c": 11.424}, "sites": [["Sc", "2a", 0, 0, 0], ["Sc", "4i", 0, 0, 0.3339], ["As", "4j", 0.5, 0, 0.1668], ["S", "2d", 0.5, 0, 0.5]], "relaxed_in": "r²SCAN", "starting_structure": "a calculated one from the Open Quantum Materials Database"}, "ground_state": {"method": "r²SCAN", "program": "dft", "energy_above_hull_meV_per_atom": 0, "magnetic_order": "none"}, "notes_on_the_results": {"notes": ["The zone's boundary is listed only where a wave doubles the cell. The softest mode there has 64% of its kinetic energy on As and 36% on Sc, and moves the atoms mostly along b.", "The spectrum has no gap wider than 6 cm⁻¹."]}, "run_times": {"this_property": ["r²SCAN single point (6 atoms, 1,024 k-points): 27 s on 4 vCPUs (Intel Xeon).", "r²SCAN single point, 65 runs: from 34 s (6 atoms, 1,024 k-points) to 4.0 min (24 atoms, 256 k-points) on 16 vCPUs, summing to 2.1 h.", "phonopy, phonon spectrum and thermal properties from given force constants (6 atoms): 1 s on 4 vCPUs (Intel Xeon).", "phonopy, phonon density of states from given force constants (6 atoms): 2 s on 4 vCPUs (AMD EPYC).", "phonopy, phonon dispersion from given force constants (6 atoms): 2 s on 4 vCPUs (AMD EPYC).", "Together these used 33 vCPU-hours."]}}